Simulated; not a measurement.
{"formula": "Ca2Ag9Sn", "space_group": "R-3m", "property": "electric field gradients and quadrupole couplings", "method": {"name": "r²SCAN", "program": "dft", "known_error": "In our tests on 74 crystals, 83 quadrupole couplings of various elements lay typically 10% from the measured ones, and within 25% four times in five, though small ones can be far off."}, "notes": ["The gradients are for atoms at rest. Vzz is the tensor's principal value of largest size. A coupling is the size of eQVzz/h, for the isotope's tabulated quadrupole moment Q (Stone, IAEA, INDC(NDS)-0833, 2021). A site's number counts its element's sites in the structure's order.", "Spin–orbit coupling is left out, which can move the gradients at and beside Sn. In our tests it moved some heavy elements' by next to nothing, and Bi's in Bi₂Se₃ by over half."], "caution": "Some of these results are doubtful; see the notes after them.", "structure": {"cell": {"a": 5.637, "c": 27.339}, "sites": [["Ca", "6c", 0, 0, 0.366], ["Ag", "3a", 0, 0, 0], ["Ag", "6c", 0, 0, 0.1666], ["Ag", "18h", 0.1645, 0.8355, 0.749], ["Sn", "3b", 0, 0, 0.5]], "relaxed_in": "r²SCAN", "starting_structure": "a calculated one from the Alexandria database"}, "values": {"sites": {"Ca": {"Vzz_1e21_V_per_m2": -0.01}, "Ag1": {"Vzz_1e21_V_per_m2": -12.2, "asymmetry": 0.0}, "Ag2": {"Vzz_1e21_V_per_m2": -4.8, "asymmetry": 0.0}, "Ag3": {"Vzz_1e21_V_per_m2": -9.88, "asymmetry": 0.78}, "Sn": {"Vzz_1e21_V_per_m2": -8.57, "asymmetry": 0.0}}}, "ground_state": {"method": "r²SCAN", "program": "dft", "energy_above_hull_meV_per_atom": 126, "magnetic_order": "none"}, "notes_on_the_results": {"notes": ["At Ca, a coarser mesh of k-points changes the gradient by 268%.", "At Ag1, Ag2, Ag3 and Sn, a coarser mesh of k-points may change the gradient by up to a quarter, or by 0.04 × 10²¹ V/m² where it is small.", "At Ca the asymmetry comes out as 0.00, with Vzz along c, and 43Ca's coupling and highest NQR line as 0.0093 and 0.002 MHz. Only Vzz is given as a value, and it shows only that the gradient is near zero, since in a metal so small a one may be mostly the k-mesh's noise."]}, "run_times": {"this_property": ["r²SCAN single point with electric field gradients (12 atoms, 864 k-points): 13 s on 16 vCPUs (Intel Xeon).", "r²SCAN single point with electric field gradients (12 atoms, 392 k-points): 32 s on 4 vCPUs (Intel Xeon).", "Together these used 5.6 vCPU-minutes."]}}